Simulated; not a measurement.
{"material": "amorphous SiO₂/largely crystalline HfO₂ with an oxide layer of 50% Mg and 50% Po, at 10.9×10¹⁴ cations/cm²", "family": "thinner and thicker dipole layers between amorphous silica and largely crystalline hafnia", "design": {"dopant": "Mg", "codopant": "Po", "share": 50, "cations": 12}, "added_cations_1e14_per_cm2": {"Mg": 5.44, "Po": 5.44}, "method": "Learned potentials made this structure. NEP89 quenched the two films, and PET-MAD relaxed them, and then, with every mass set to 25 u, melted the middle of the stack at 5000 K, held it at 3200 K for 4.5 ps, cooled it to 1400 K in 9 ps and then to 100 K, and relaxed it. r²SCAN at 500 eV (PAW, Γ point, dipole correction) then relaxed it for up to 12 steps, towards 0.12 eV/Å. Atoms tagged 0 stayed where the potentials put them, and those tagged 2 moved as one body. The undoped stacks' and crystalline oxides' values were calculated beforehand in the DFT code, with the same PAW files. A threshold shift is the vacuum step of a blank, which is the same stack with a layer of HfO₂, less this stack's. The blank's layer has as many cations as this one. What HSE06 adds to the blank is taken from a blank with eight. No cell was tested for whether bonds still join the silica to the hafnia.", "check_against_measurements": "At this dose the method failed its check. With La, Al and Y, mean shifts from the blank were 0.37 V off, where predicting no shift gives 0.29, though the three came out in the measured order. From the stack with no layer, which wasn't the check's zero, they were 0.20 V off. The measured values were interpolated or scaled from other doses, and the other elements and quantities are unchecked at this one. Measured with Mg alone, in other stacks: −0.2 V (Ritzenthaler et al., ICICDT 2015) and −0.5 V (Sato et al., VLSI Symposium 2008), both at unknown doses. No measured shift was compared for Po.", "limits": "There is no silicon channel, gate metal or fixed charge, and the layer was put at the interface by hand. The potentials have no explicit long-range electrostatics. PET-MAD's energies favour large dipoles more than r²SCAN's do, so it probably exaggerates differences between layers. The slab's free faces can set its gap. The melt's height is fixed by an assumed volume for each oxide, which the added thickness mostly repeats.", "note": "This is one small glass. Its step scatters from glass to glass by 0.6 to 1.2 V, depending on the layer, so only the mean of many is a prediction. A state's shares are as the DFT code divides it among the atoms, and another division would give other shares.", "zero_of_the_shifts": "The blank only adds HfO₂ to HfO₂, which should shift nothing, yet its vacuum step lies 0.41 ± 0.05 V from that of the stack with no layer, for an unknown cause. So the zero of these shifts is unsure by about that much, and those from the blank were mostly more negative than the measured ones.", "threshold_shift_of_all_cells_V": {"mean": -0.661, "standard_error": 0.072, "cells": 127, "mean_from_the_stack_with_no_layer": -0.252}, "r2SCAN": {"vacuum_step_hafnia_less_silica_eV": -1.174, "slab_gap_eV": 3.421, "highest_filled_state_shares": {"O": 0.88, "Si": 0.02, "Hf": 0.02, "Po": 0.07, "Mg": 0.01}, "lowest_empty_state_shares": {"O": 0.47, "Si": 0.0, "Hf": 0.06, "Po": 0.47, "Mg": 0.0}, "threshold_shift_V": -0.71, "largest_force_left_eV_per_angstrom": 0.112, "dopants": {"Mg": {"effective_coordination_number": 3.96, "oxygen_bond_angstrom": 1.996, "share_of_its_oxygens_on_Si": 0.55, "share_of_its_oxygens_on_Hf": 0.45}, "Po": {"effective_coordination_number": 3.77, "oxygen_bond_angstrom": 2.107, "share_of_its_oxygens_on_Si": 0.33, "share_of_its_oxygens_on_Hf": 0.67}}, "Si_O_Si_bridges": 39, "oxygens_on_one_Si": 18, "O_O_bonds": 0}, "structure_from_the_learned_potentials": {"cell_angstrom": [10.5, 10.5, 30.0], "elements": "O O O Si O O O Si Si Si O O O O Si O O O O O O O O O O Si Si O O O Si Si O Si O O Si O O O Si Si Si O Si O O Si O O O O O O O O Si O Si O O Si Si O Si O Si Si O Si O O O Hf O O Hf O O Hf O O O Hf O O Hf Hf Hf O O Hf Hf O O O Hf Hf O O O O O O O Hf O Hf Hf Hf O O O O O O O Hf O O Hf O O Hf O Hf O O O Hf Hf O Hf O O O O O O O O Hf Hf O O O Po Mg O O Po Po O O O Mg O O O Po Po O Mg O O Po O O O Mg Mg O Mg O", "tags": "100111011010110110000010100110101110001000001010011100100010110000110111221221111112122221112211212222122111121212221111221121111111212112222121111111111111111111111111111111", "positions_angstrom": [[5.13, 1.914, 16.11], [8.244, 7.063, 5.112], [1.873, 1.411, 6.931], [6.593, 1.198, 16.269], [4.852, 7.504, 11.143], [2.534, 6.372, 10.079], [1.326, 9.439, 7.2], [4.252, 4.317, 12.042], [0.161, 3.064, 9.345], [7.905, 9.722, 8.407], [6.619, 9.276, 12.591], [9.821, 8.393, 6.39], [3.247, 0.527, 11.688], [7.557, 1.291, 15.012], [4.308, 3.884, 6.32], [8.281, 3.625, 13.316], [5.723, 4.685, 12.398], [9.495, 9.501, 8.737], [7.973, 9.884, 5.196], [5.726, 4.216, 5.597], [7.394, 2.097, 5.464], [3.8, 10.243, 7.425], [10.315, 4.053, 15.067], [7.485, 3.846, 7.513], [7.391, 5.804, 9.274], [7.238, 3.66, 5.901], [0.405, 1.994, 6.68], [1.779, 3.426, 9.213], [3.528, 3.046, 12.794], [1.698, 5.361, 7.667], [4.13, 1.48, 12.716], [2.68, 9.256, 8.048], [4.066, 4.026, 10.455], [2.256, 9.866, 11.194], [0.017, 2.294, 10.758], [7.784, 0.582, 7.526], [1.443, 4.853, 6.136], [3.001, 4.612, 5.626], [6.304, 10.151, 16.694], [8.394, 4.509, 5.122], [8.338, 4.94, 8.371], [3.43, 1.327, 7.321], [1.965, 6.646, 8.606], [0.536, 7.417, 8.663], [3.707, 1.21, 15.708], [4.382, 4.26, 7.924], [9.572, 4.276, 9.307], [0.031, 8.687, 7.793], [7.431, 8.528, 7.369], [2.433, 9.644, 9.597], [2.509, 8.369, 11.865], [7.269, 1.938, 17.584], [0.649, 3.451, 6.044], [0.347, 5.81, 5.333], [7.103, 9.329, 9.734], [4.195, 2.248, 6.233], [9.213, 5.822, 5.648], [9.158, 5.789, 7.275], [5.972, 7.769, 12.394], [9.852, 1.128, 5.8], [5.658, 1.574, 12.386], [10.467, 1.213, 11.962], [8.248, 0.815, 5.973], [3.086, 7.684, 7.987], [8.273, 8.459, 5.953], [10.147, 2.132, 8.076], [3.256, 7.001, 11.398], [3.455, 3.459, 9.112], [3.798, 1.894, 8.793], [8.736, 4.408, 14.665], [8.846, 0.742, 12.127], [3.278, 5.687, 12.374], [9.003, 1.074, 22.612], [5.079, 9.911, 23.313], [3.556, 10.341, 16.581], [3.805, 2.768, 24.511], [5.278, 6.232, 23.0], [4.563, 9.546, 21.122], [9.38, 7.836, 22.139], [0.061, 6.221, 18.29], [8.946, 6.493, 16.92], [0.16, 5.245, 20.406], [7.937, 4.107, 16.02], [2.699, 7.794, 24.257], [3.255, 7.679, 15.91], [0.911, 4.444, 22.818], [5.172, 2.698, 22.97], [7.633, 1.032, 24.149], [0.241, 6.441, 22.8], [10.408, 4.08, 18.204], [0.65, 7.458, 16.73], [7.777, 0.562, 20.534], [2.459, 4.447, 24.12], [3.26, 9.749, 24.706], [8.904, 3.926, 22.28], [7.028, 6.781, 21.983], [10.34, 2.643, 23.077], [3.809, 0.798, 20.413], [5.878, 8.18, 23.802], [6.727, 6.019, 24.498], [3.665, 4.352, 22.475], [6.193, 4.417, 22.593], [2.004, 10.054, 20.674], [8.593, 9.553, 24.111], [1.004, 8.389, 23.348], [9.699, 7.436, 15.249], [0.522, 2.561, 21.026], [5.776, 9.181, 18.421], [9.327, 3.629, 20.234], [7.854, 7.653, 23.672], [4.536, 2.585, 20.877], [9.001, 2.702, 24.63], [1.808, 7.28, 18.895], [1.328, 2.777, 24.683], [1.429, 6.203, 24.561], [0.983, 0.786, 23.142], [0.803, 6.578, 14.216], [3.011, 8.201, 20.576], [2.574, 2.319, 15.949], [9.289, 1.727, 19.365], [10.09, 9.882, 22.549], [3.732, 7.822, 22.599], [7.382, 9.441, 21.674], [0.607, 0.747, 19.594], [6.016, 0.089, 24.888], [2.238, 4.843, 20.864], [5.648, 0.647, 19.422], [9.748, 10.105, 20.648], [9.41, 7.453, 19.302], [2.055, 8.88, 17.161], [1.615, 3.039, 17.521], [2.033, 4.91, 16.537], [7.765, 4.345, 23.996], [9.125, 9.244, 16.126], [6.296, 0.97, 22.584], [1.861, 6.658, 21.556], [3.738, 8.877, 18.718], [6.526, 2.784, 24.479], [9.157, 6.078, 24.008], [3.682, 0.972, 22.635], [3.884, 6.06, 24.519], [7.844, 7.885, 20.485], [2.558, 1.168, 24.281], [6.299, 7.487, 19.34], [2.655, 4.358, 18.908], [7.34, 2.579, 20.649], [6.095, 3.038, 19.041], [6.558, 7.387, 9.729], [2.354, 1.665, 18.949], [5.777, 7.663, 16.838], [4.905, 8.673, 15.297], [3.788, 6.003, 18.071], [8.553, 5.981, 14.204], [1.263, 9.814, 15.466], [7.282, 7.06, 11.713], [7.249, 5.582, 17.239], [5.357, 7.23, 13.767], [0.537, 1.642, 13.371], [9.403, 8.78, 13.621], [1.628, 4.818, 14.498], [8.577, 9.138, 11.838], [0.584, 9.857, 18.209], [7.504, 5.234, 12.476], [3.802, 0.764, 14.156], [0.033, 1.784, 16.925], [10.147, 0.434, 15.237], [7.84, 4.306, 18.849], [3.894, 6.167, 20.213], [0.698, 10.306, 11.445], [9.315, 8.995, 18.019], [8.938, 2.988, 17.322], [5.437, 4.86, 17.757], [7.354, 1.885, 13.156], [7.742, 9.619, 19.067]]}, "structure_after_r2SCAN": {"cell_angstrom": [10.5, 10.5, 30.0], "elements": "O O O Si O O O Si Si Si O O O O Si O O O O O O O O O O Si Si O O O Si Si O Si O O Si O O O Si Si Si O Si O O Si O O O O O O O O Si O Si O O Si Si O Si O Si Si O Si O O O Hf O O Hf O O Hf O O O Hf O O Hf Hf Hf O O Hf Hf O O O Hf Hf O O O O O O O Hf O Hf Hf Hf O O O O O O O Hf O O Hf O O Hf O Hf O O O Hf Hf O Hf O O O O O O O O Hf Hf O O O Po Mg O O Po Po O O O Mg O O O Po Po O Mg O O Po O O O Mg Mg O Mg O", "tags": "100111011010110110000010100110101110001000001010011100100010110000110111221221111112122221112211212222122111121212221111221121111111212112222121111111111111111111111111111111", "positions_angstrom": [[5.065, 1.952, 16.066], [8.244, 7.063, 5.112], [1.873, 1.411, 6.931], [6.519, 1.207, 16.213], [4.803, 7.527, 11.118], [2.503, 6.375, 10.086], [1.326, 9.439, 7.2], [4.193, 4.329, 12.041], [0.154, 3.062, 9.346], [7.905, 9.722, 8.407], [6.555, 9.304, 12.565], [9.821, 8.393, 6.39], [3.159, 0.543, 11.696], [7.5, 1.3, 14.965], [4.308, 3.884, 6.32], [8.224, 3.642, 13.262], [5.662, 4.686, 12.418], [9.495, 9.501, 8.737], [7.973, 9.884, 5.196], [5.726, 4.216, 5.597], [7.394, 2.097, 5.464], [3.8, 10.243, 7.425], [10.246, 4.086, 14.995], [7.485, 3.846, 7.513], [7.398, 5.813, 9.278], [7.238, 3.66, 5.901], [0.405, 1.994, 6.68], [1.771, 3.423, 9.209], [3.446, 3.064, 12.778], [1.698, 5.361, 7.667], [4.038, 1.498, 12.721], [2.68, 9.256, 8.048], [4.039, 4.044, 10.449], [2.197, 9.867, 11.188], [0.012, 2.294, 10.765], [7.784, 0.582, 7.526], [1.443, 4.853, 6.136], [3.001, 4.612, 5.626], [6.186, 10.158, 16.594], [8.394, 4.509, 5.122], [8.338, 4.94, 8.371], [3.43, 1.327, 7.321], [1.965, 6.646, 8.606], [0.536, 7.417, 8.663], [3.622, 1.26, 15.716], [4.382, 4.26, 7.924], [9.566, 4.274, 9.306], [0.031, 8.687, 7.793], [7.431, 8.528, 7.369], [2.414, 9.646, 9.597], [2.471, 8.379, 11.871], [7.167, 1.924, 17.546], [0.649, 3.451, 6.044], [0.347, 5.81, 5.333], [7.09, 9.335, 9.726], [4.195, 2.248, 6.233], [9.213, 5.822, 5.648], [9.158, 5.789, 7.275], [5.918, 7.798, 12.374], [9.852, 1.128, 5.8], [5.567, 1.564, 12.39], [10.401, 1.199, 11.952], [8.248, 0.815, 5.973], [3.086, 7.684, 7.987], [8.273, 8.459, 5.953], [10.147, 2.132, 8.076], [3.22, 7.014, 11.396], [3.446, 3.457, 9.105], [3.798, 1.894, 8.793], [8.659, 4.428, 14.618], [8.774, 0.754, 12.076], [3.235, 5.706, 12.374], [8.801, 1.092, 22.59], [4.878, 9.928, 23.291], [3.477, 10.392, 16.595], [3.604, 2.786, 24.489], [5.077, 6.249, 22.978], [4.403, 9.561, 21.116], [9.182, 7.854, 22.106], [-0.069, 6.248, 18.283], [8.847, 6.451, 16.875], [-0.03, 5.287, 20.396], [7.842, 4.091, 15.955], [2.497, 7.812, 24.235], [3.119, 7.696, 15.912], [0.709, 4.462, 22.796], [4.971, 2.716, 22.948], [7.431, 1.049, 24.126], [0.04, 6.458, 22.778], [10.289, 4.093, 18.211], [0.503, 7.544, 16.752], [7.612, 0.585, 20.504], [2.257, 4.465, 24.098], [3.058, 9.766, 24.684], [8.714, 3.942, 22.247], [6.819, 6.813, 21.944], [10.139, 2.66, 23.055], [3.678, 0.816, 20.391], [5.676, 8.197, 23.78], [6.526, 6.036, 24.476], [3.463, 4.369, 22.453], [5.992, 4.434, 22.571], [1.861, 10.084, 20.652], [8.391, 9.57, 24.089], [0.803, 8.407, 23.326], [9.58, 7.49, 15.257], [0.365, 2.599, 20.998], [5.658, 9.203, 18.345], [9.167, 3.647, 20.206], [7.652, 7.671, 23.65], [4.415, 2.602, 20.822], [8.8, 2.719, 24.608], [1.704, 7.276, 18.891], [1.126, 2.795, 24.66], [1.228, 6.22, 24.539], [0.781, 0.803, 23.12], [0.7, 6.657, 14.221], [2.84, 8.227, 20.591], [2.522, 2.399, 15.978], [9.141, 1.741, 19.332], [9.888, 9.899, 22.527], [3.531, 7.839, 22.577], [7.243, 9.465, 21.638], [0.477, 0.795, 19.611], [5.815, 0.106, 24.866], [2.057, 4.873, 20.867], [5.503, 0.644, 19.371], [9.606, 10.135, 20.62], [9.26, 7.485, 19.263], [1.94, 8.935, 17.157], [1.514, 3.104, 17.536], [1.852, 4.995, 16.577], [7.563, 4.362, 23.974], [9.015, 9.296, 16.138], [6.094, 0.988, 22.562], [1.672, 6.688, 21.546], [3.629, 8.849, 18.698], [6.325, 2.801, 24.456], [8.956, 6.095, 23.986], [3.481, 0.99, 22.612], [3.682, 6.077, 24.497], [7.679, 7.897, 20.457], [2.356, 1.185, 24.259], [6.137, 7.5, 19.272], [2.546, 4.406, 18.93], [7.176, 2.599, 20.602], [5.967, 3.031, 18.984], [6.528, 7.389, 9.71], [2.229, 1.71, 18.952], [5.648, 7.688, 16.774], [4.74, 8.676, 15.266], [3.716, 6.086, 18.181], [8.46, 6.003, 14.169], [1.19, 9.873, 15.458], [7.221, 7.08, 11.696], [7.128, 5.556, 17.184], [5.275, 7.285, 13.741], [0.431, 1.59, 13.388], [9.293, 8.823, 13.621], [1.538, 4.932, 14.562], [8.504, 9.165, 11.84], [0.484, 9.93, 18.195], [7.442, 5.258, 12.44], [3.689, 0.798, 14.163], [-0.052, 1.844, 16.882], [10.065, 0.477, 15.243], [7.713, 4.301, 18.794], [3.777, 6.203, 20.287], [0.63, 10.289, 11.427], [9.222, 9.064, 18.032], [8.827, 3.003, 17.308], [5.312, 4.878, 17.781], [7.28, 1.914, 13.117], [7.599, 9.632, 19.035]]}, "run_times": ["melt and quench of 2 cells with the learned potential PET-MAD, 64 runs (174 atoms): 2,159 to 5,844 s each on 4 vCPUs (AMD EPYC, Intel Xeon).", "r²SCAN relaxation, 128 runs (174 atoms): 508 to 2,954 s each on 16 vCPUs (AMD EPYC, Intel Xeon).", "HSE06 single point, 4 runs (174 atoms): 959 to 1,443 s each on 16 vCPUs (AMD EPYC)."]}